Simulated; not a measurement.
{"formula": "VFeRuGa", "space_group": "F-43m", "property": "orbital make-up of the electronic states", "method": {"name": "r²SCAN, with Löwdin's projections of the states", "program": "our DFT code", "known_error": "In our tests on 61 crystals, our DFT code and VASP agreed within 0.05 eV on a centre and 1 point on a share nine times in ten, but another choice of orbitals often changes a share by 10 to 60% of itself, and typically moves a centre by 0.1 eV, or by 0.3 for an early metal's d and 0.7 for a metal's p."}, "notes": ["Our DFT code projects the states on free atoms' orbitals, made orthogonal by Löwdin's method, and our own script averages over energy, so counts and shares are approximate.", "A shell's centre is the mean energy of the middle 80% of its filled states, over all its element's atoms, and its marks are the means around their 10% and 90% points. Its count includes its share of the bonds, so a formally empty shell has one too.", "Energies are from the Fermi level, and states are counted down to −12 eV, or −17 for V 3d, Ga 4s and Ga 4p. A shell may have gaps between its marks, so its centre is a mean and needn't be a level. Weight in a distant band can pull a mark far out, and the centre too.", "Densities of states are of both spins, and are converged to about 5%, except beside narrow peaks and in dips. Those at the Fermi level are averaged over about 0.1 eV, so beside a steep edge they take in its tail.", "The rest of the states lies in shells that aren't named, such as most elements' outer s, or in no orbital, as between the atoms. Most metals' empty p shells aren't projected on, so their neighbours' counts and shares take in part of that weight.", "The remaining notes are on the crystal's structure and ground state.", "r²SCAN puts the magnetic metals Cr, Fe and Co too low in energy beside many of their compounds, so one that has been made can seem unstable, most of all where that element is among its competing phases."], "caution": "The crystal's structure or ground state is in some doubt; see the notes after the results.", "values": {"filled_shells": {"V 3d": {"electrons_per_atom": 3.8, "centre_eV": -2.81, "lower_mark_eV": -5.0, "upper_mark_eV": -1.4}, "Fe 3d": {"electrons_per_atom": 6.9, "centre_eV": -1.99, "lower_mark_eV": -4.0, "upper_mark_eV": -0.8}, "Ru 4d": {"electrons_per_atom": 7.4, "centre_eV": -3.21, "lower_mark_eV": -5.3, "upper_mark_eV": -1.2}, "Ga 4s": {"electrons_per_atom": 1.1, "centre_eV": -8.02, "lower_mark_eV": -9.4, "upper_mark_eV": -3.2}, "Ga 4p": {"electrons_per_atom": 2.5, "centre_eV": -4.08, "lower_mark_eV": -6.2, "upper_mark_eV": -1.6}}, "states_at_the_fermi_level_per_eV_per_atom": 0.085, "mean_states_per_eV_per_atom_in_ranges_from_the_fermi_level": {"−1.5 to 0 eV": 0.75, "−0.3 to 0 eV": 0.092, "0 to 0.3 eV": 0.3, "0 to 1.5 eV": 1.39}, "shares_at_the_fermi_level_percent": {"V 3d": 56, "Fe 3d": 25, "Ru 4d": 13, "Ga 4p": 2, "the rest": 3}, "states_at_the_fermi_level_per_eV_per_atom_of_its_element": {"V 3d": 0.19, "Fe 3d": 0.084, "Ru 4d": 0.044, "Ga 4s": 0.0, "Ga 4p": 0.007}}, "structure": {"cell": {"a": 5.853}, "sites": [["V", "4a", 0, 0, 0], ["Fe", "4c", 0.25, 0.25, 0.25], ["Ru", "4d", 0.75, 0.75, 0.75], ["Ga", "4b", 0.5, 0.5, 0.5]], "relaxed_in": "r²SCAN", "starting_structure": "a calculated one from the Open Quantum Materials Database"}, "ground_state": {"method": "r²SCAN", "program": "our DFT code", "energy_above_hull_meV_per_atom": 57, "magnetic_order": "antiferromagnetic"}, "notes_on_the_results": {"notes": ["Within 1.5 eV of the Fermi level the density of states, per eV and atom and averaged over about 0.1 eV, is highest (2.70) at +1.40 eV. Within 1.5 eV of the Fermi level it is lowest (0.079) at −0.05 eV.", "The remaining notes are on the crystal's structure and ground state.", "Only some starts reach its moments, and DFT often gives such a metal moments that the real one lacks, so this one's may not be real."]}, "run_times": {"this_property": ["Our DFT code, r²SCAN single point with density of states (8 atoms, 10×10×10 k-mesh, 19×19×19 k-mesh for the density of states, spin-polarised): 69 s on 16 vCPUs (AMD EPYC)."]}}